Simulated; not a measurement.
{"formula": "Ba2AsSe3Br", "space_group": "Pnma", "property": "point defect", "of": {"defect": "Se on Br's site"}, "method": {"name": "HSE06 supercell at one k-point, with the atoms held where r²SCAN+rVV10 left them after a search in PBEsol, and corrected for its size", "program": "VASP 6.6.1, with our DFT code for the band gap and the permittivities, and pydefect 0.10.1 for the correction", "known_error": "This sort of defect wasn't checked systematically, but donors' levels deeper than 0.1 eV were 0.3 eV from measured ones on average, and anion vacancies' 0.5 eV; it binds localised holes less deeply than our study in r²SCAN, by up to 2 eV in the widest gaps."}, "notes": ["Charges from +1 to −1 were calculated, in a supercell of 56 atoms whose images lie 12.3 Å apart. There, at one mean-value k-point, away from Γ, VASP relaxed ten defect structures with PBEsol, and then, with r²SCAN+rVV10, the best at each charge that the defect held. A relaxation stops, often at its first step in the second functional, once it is predicted to gain under 4 meV more in the first or 8 meV in the second, and that gain is counted. One that runs out of steps may have up to 50 meV left. The size correction (after Kumagai and Oba) uses a static permittivity of 9 to 25 by axis.", "Only the nearest neighbours are listed, so longer bonds may be left out.", "The remaining notes are on the crystal's structure and ground state.", "The gap in r²SCAN+rVV10 is typically 20 to 30% too narrow, by our tests."], "caution": "Some of these results are doubtful; see the notes after them.", "values": {"host_band_gap_eV": 2.59, "stable_charges": [0, -1], "further_charges_may_be_stable": true, "transition_levels": [{"charges": "0/-1", "above_valence_band_eV": 0.3, "below_conduction_band_eV": 2.29}]}, "structure": {"cell": {"a": 12.281, "b": 7.091, "c": 9.993}, "sites": [["Ba", "4c", 0.1291, 0.25, 0.1421], ["Ba", "4c", 0.1592, 0.25, 0.6901], ["As", "4c", 0.4117, 0.25, 0.9715], ["Se", "4c", 0.395, 0.25, 0.2089], ["Se", "8d", 0.209, 0.0017, 0.4175], ["Br", "4c", 0.4479, 0.25, 0.6081]], "relaxed_in": "r²SCAN+rVV10", "starting_structure": "a calculated one from the Open Quantum Materials Database"}, "ground_state": {"method": "r²SCAN+rVV10", "program": "our DFT code", "energy_above_hull_meV_per_atom": 0, "magnetic_order": "none"}, "notes_on_the_results": {"notes": ["VASP then ran HSE06 on two of the defect's structures and on the perfect cell, with the atoms held. Those are the states that were stable in r²SCAN or might become so, and the hybrid hasn't tested any other charge. The valence-band top is the perfect cell's highest level, moved by r²SCAN's step from its k-point to the true top, and the gap of 2.6 eV is HSE06's by our DFT code.", "As the Fermi level rises through the gap, the defect's charge goes from 0 to −1. (0/−1) lies 0.30 eV above the valence-band top and 2.29 eV below the conduction-band bottom. No positive state was found to be stable in the gap (but no starting structure put a second hole into the first one's distortion).", "Counting from the valence-band top, the study from r²SCAN+rVV10's energies, in the same gap, has (0/−1) at 0.48 eV. That study's energy at a charge of 0 isn't plain r²SCAN's, whose self-interaction tends to spread a carrier. The trapped hole's energy is taken from its orbital, as calculated in the same structure without that carrier.", "At a charge of −1, it has 5 Ba at 3.22 to 3.45 Å, 1 As at 3.55 Å and 2 Se at 3.93 to 4.04 Å, where Br had 5 Ba at 3.29 to 3.69 Å, 1 As at 3.66 Å and 2 Se at 3.92 Å. At a charge of 0, with one unpaired electron and 66% of the atoms' spin on one Se, it has 5 Ba at 3.37 to 3.57 Å, 1 As at 3.42 Å and 4 Se at 3.82 to 3.97 Å, where Br had 5 Ba at 3.29 to 3.69 Å, 1 As at 3.66 Å and 4 Se at 3.92 to 4.06 Å.", "With self-interaction taken out, the study in r²SCAN traps a hole 0.48 eV from the valence-band top, at a charge of 0. Methods can differ by half an eV or more on such a carrier, even on one structure.", "HSE06 often makes so wide a gap too narrow, by a few tenths of an eV or, in the widest, by over 2 eV, so levels may lie further from one edge or both than is given, and one just inside the true gap may be missed."]}, "run_times": {"this_property": ["Our DFT code, r²SCAN single point (28 atoms, 12 k-points): 19 s on 4 vCPUs (Intel Xeon).", "Our DFT code, r²SCAN single point (28 atoms, 54 k-points): 11 s on 16 vCPUs (AMD EPYC).", "Our DFT code, r²SCAN single point with band energies, 3 runs (28 atoms): from 14 s (24 k-points, bands at 4 k-points) to 52 s (12 k-points, bands at 49 k-points) on 16 vCPUs (Intel Xeon), summing to 99 s.", "Our DFT code, HSE06 single point with band energies (28 atoms, 12 k-points, bands at 3 k-points): 6.1 min on 32 vCPUs (Intel Xeon).", "Our DFT code, r²SCAN DFPT Γ-point phonons, permittivity and Born charges with their ground state (28 atoms, 24 k-points, 72-point k-mesh for the density and further k-points of its own for the field's response): 9.6 min on 16 vCPUs (Intel Xeon).", "Our DFT code, r²SCAN DFPT Γ-point phonons with their ground state (28 atoms, 72 k-points): 7.7 min on 16 vCPUs (Intel Xeon).", "pydefect, finite-size charge corrections, 18 runs: 2 to 4 s each on 4 vCPUs, summing to 43 s.", "Its runs, timed or not, include those on the perfect crystal, and the semilocal search for the defect's structures."]}}